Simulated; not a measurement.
{"formula": "ScHfInGa", "space_group": "P4mm", "property": "electric field gradients and quadrupole couplings", "method": {"name": "r²SCAN", "program": "dft", "known_error": "In our tests on 74 crystals, none a known magnet or with a U, 83 quadrupole couplings lay typically 10% from the measured ones, but small ones can be far off, and in four salts with nearly degenerate d orbitals Fe's Mössbauer splittings were mostly 1.6 to 3 times too large."}, "notes": ["The gradients are for atoms at rest. Vzz is the tensor's principal value of largest size. A coupling is the size of eQVzz/h, for the isotope's tabulated quadrupole moment Q (Stone, IAEA, INDC(NDS)-0833, 2021).", "Spin–orbit coupling is left out, which can move the gradients at and beside Hf and In. In our tests it moved some heavy elements' by next to nothing, and Bi's in Bi₂Se₃ by over half.", "The gradients are those of the magnetic state, whose order, uneven filling of the orbitals or slight distortion can give a site a gradient or an asymmetry that the structure's symmetry forbids. Where it makes a site's atoms differ, the largest is given. An NQR line leaves out the hyperfine field of that order, which would split it.", "The remaining notes are on the crystal's structure and ground state.", "r²SCAN can give a metal moments that are too large, or that the real one lacks, and can choose the wrong order."], "caution": "Some of these results are doubtful; see the notes after them.", "values": {"sites": {"Sc": {"Vzz_1e21_V_per_m2": 0.39, "asymmetry": 0.0, "isotope": "45Sc", "quadrupole_coupling_size_MHz": 2.08, "highest_NQR_line_MHz": 0.446}, "Hf": {"Vzz_1e21_V_per_m2": 11.1, "asymmetry": 0.0, "isotope": "177Hf", "quadrupole_coupling_size_MHz": 908, "highest_NQR_line_MHz": 195}, "In": {"Vzz_1e21_V_per_m2": -12.8, "asymmetry": 0.0, "isotope": "115In", "quadrupole_coupling_size_MHz": 240, "highest_NQR_line_MHz": 39.9}, "Ga": {"Vzz_1e21_V_per_m2": -9.81, "asymmetry": 0.0, "Vzz_axis": "along c", "isotope": "69Ga", "quadrupole_coupling_size_MHz": 40.6, "highest_NQR_line_MHz": 20.3}}}, "structure": {"cell": {"a": 3.068, "c": 8.496}, "sites": [["Sc", "1a", 0, 0, 0], ["Hf", "1a", 0, 0, 0.4566], ["In", "1b", 0.5, 0.5, 0.7264], ["Ga", "1b", 0.5, 0.5, 0.229]], "relaxed_in": "r²SCAN", "starting_structure": "a calculated one from the Alexandria database"}, "ground_state": {"method": "r²SCAN", "program": "dft", "energy_above_hull_meV_per_atom": 108, "magnetic_order": "ferromagnetic", "kind_of_order_is_decided_in_this_method": false}, "notes_on_the_results": {"notes": ["By Löwdin's projections, Ga's p orbital along the axis of Vzz holds 1.00 electrons, and the two across it 0.73 each on average. These counts move charge from anions to cations, so they compare only between sites with like neighbours, and to about 0.03 electron. In our tests such counts followed large changes of a gradient, but not always those of about 10%.", "At Sc, Hf and In, a coarser mesh of k-points may change the gradient by up to a quarter, or by 0.04 × 10²¹ V/m² where it is small.", "The remaining notes are on the crystal's structure and ground state.", "The magnetic order is undecided, since the lowest states are too close to rank with confidence."]}, "run_times": {"this_property": ["r²SCAN single point with electric field gradients, 2 runs (4 atoms, spin-polarised): 36 s (5,054 k-points) and 72 s (12,168 k-points) on 16 vCPUs (AMD EPYC).", "r²SCAN single point (4 atoms, 3,200 k-points, spin-polarised): 2.4 min on 4 vCPUs (Intel Xeon).", "Together these used 38 vCPU-minutes."]}}